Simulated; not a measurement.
{"formula": "Y3CoTe", "space_group": "P2_1/m", "property": "a calculation that gave no result", "of": {"calculation": "small strains"}, "method": {"name": "small strains, for the crystal as relaxed in r²SCAN+rVV10", "program": "The DFT code for the ground state"}, "notes": ["The remaining notes are on the crystal's structure and ground state.", "r²SCAN+rVV10 can give a metal moments that are too large, or that the real one lacks, and can choose the wrong order."], "caution": "The crystal's structure or ground state is in some doubt; see the notes after the results.", "structure": {"cell": {"a": 8.191, "b": 3.948, "c": 8.443, "beta": 107.65}, "sites": [["Y", "2e", 0.0624, 0.25, 0.2353], ["Y", "2e", 0.313, 0.25, 0.9344], ["Y", "2e", 0.6804, 0.25, 0.4055], ["Co", "2e", 0.0522, 0.25, 0.5591], ["Te", "2e", 0.6225, 0.25, 0.7609]], "relaxed_in": "r²SCAN+rVV10", "starting_structure": "a calculated one from the Alexandria database"}, "ground_state": {"method": "r²SCAN+rVV10", "program": "dft", "energy_above_hull_meV_per_atom": 30, "magnetic_order": "antiferromagnetic"}, "notes_on_the_results": {"notes": ["A strained cell's electrons did not reach self-consistency.", "The remaining notes are on the crystal's structure and ground state.", "Against the structure on which the magnetic orders were first compared, the lowest one's relaxation strains the crystal by up to 2.3% and shifts atoms by up to 0.06 Å."]}, "run_times": {"this_calculation": ["r²SCAN+rVV10 relaxation in a fixed cell for the elastic constants, 5 runs (20 atoms, 240 k-points, spin-polarised): from 3.5 min (5 steps) to 12 min (7 steps) on 16 vCPUs (Intel Xeon), summing to 31 min.", "r²SCAN+rVV10 relaxation in a fixed cell for the elastic constants, with its SCF unconverged, 4 runs (20 atoms, 240 k-points, spin-polarised): 33 to 65 min each on 16 vCPUs (Intel Xeon), summing to 3.3 h.", "Together these used 61 vCPU-hours."]}}